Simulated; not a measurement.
{"property": "capture of carriers at a defect's level", "host": "wurtzite AlN", "formula": "AlN", "space_group": "P6_3mc", "defect": "Pd on a site of Al", "symbol": "Pd_Al", "level": "(+2/+1)", "series": ["Capture at the levels of Pd_Al in wurtzite AlN", "Capture at the (+2/+1) level of Pd_Al in wurtzite AlN, alone and with a neighbouring defect", "Capture at the (+2/+1) level of defects on a site of Al in wurtzite AlN", "Capture at the (+2/+1) level of Pd on a cation's site, in several hosts"], "method": "Every value is calculated by DFT, and not measured, in our plane-wave PAW DFT code. Each is under its method's name: the screened hybrid HSE06; DD-r²SCAN, which is r²SCAN with a share of 1/ε∞ = 0.236 of unscreened exact exchange; the middle-range hybrid HISS; or plain r²SCAN, whose gap is too narrow. The cell has 160 sites, on r²SCAN's lattice, with one mean-value k-point and smooth cutoffs centred on 480 eV (HSE06 and HISS) and 510 eV (DD-r²SCAN and r²SCAN). Each charge's start came from a search of many sites, shapes and spins in r²SCAN and HSE06. HSE06 relaxed those starts. To find two states that a downhill path joins, one charge's structure is then given the other charge and relaxed. Each method relaxed both states at those spins, and followed each along the line through the minima, with closed shells kept unpolarised. Lower electronic states were searched for at both minima's structures, and not at the other points. The points take a looser SCF tolerance than the default, which moved a test's energy by under 0.2 meV. Where the carrier leaves its orbital on the defect, the difference of the two curves is extended as a straight line. Levels have Kumagai and Oba's correction (Phys. Rev. B 89, 195205), and count from that method's own band edges. The ions beyond the cell are added, as a second vibration that a point charge displaces, to the relaxation energies, Huang–Rhys factors, light, barriers and cross-sections. Cross-sections follow Alkauskas, Yan and Van de Walle (Phys. Rev. B 90, 075202), on each method's anharmonic curves. All take HSE06's electron–phonon coupling with the bands within 26 meV of the edge, uncorrected for the cell's charge, and a point charge's Sommerfeld factor at HSE06's harmonic mean mass. That analysis is by our own code. There is no spin–orbit coupling, dispersion term, vibrational entropy or narrowing of the gap by vibrations.", "lab_check": {"result": "This kind missed most of the marks that were set before it was compared with measurements. Only its levels passed. The figures are HSE06's, mostly for Si, Ge and GaN, and no gate oxide or silicon nitride was checked.", "levels": "Passed in HSE06 and DD-r²SCAN, and missed in the other two. 55 of 57 were found, and missed by 0.13 eV on average (10% of the gap), and by up to 0.67. DD-r²SCAN's missed by 0.13, HISS's by 0.18 and r²SCAN's by 0.28. Differences within a host missed by 0.14 eV, which is 90% of their mean size, though those over 0.2 eV had the right sign in 93% of pairs. The only three in oxides (Ga₂O₃ and ZnO) were all about 0.4 eV too shallow (34 to 71% of their depth). HSE06's gaps of GaN and AlN are 8% too narrow, and the other hybrids' 5 to 16% too wide. Oxides' gaps may be further off.", "relaxation_energies": "Missed. 20 were too large by 0.17 eV on average (53% of the measured mean), as an offset and not a factor, and the other hybrids' were larger still. In GaN about 0.07 eV of that comes from how the measured ones are defined. Changes within a host were good to 28%, and those over 0.1 eV had the right sign in 96% of pairs. Ten phonon energies were 37% too low, largely as they leave out the ions beyond the cell.", "light": "Missed. All 16 energies were too low, by 0.45 eV on average (17%; DD-r²SCAN's missed by 12% and HISS's by 11%) and by up to 1.3 in ZnO, though changes over 0.2 eV within a host all had the right sign. Ten widths in GaN were within 11% on average, but their order was unreliable.", "cross_sections": "Missed badly. 30 of 44 got a value. The 16 that release under three times their relaxation energy were off by a median factor of 10, and by up to 10⁵. The other 14 were off by a median factor of about 6,000, and by up to 10¹⁰ or more, nearly all too low, as were all 7 at attractive centres.", "barriers": "Missed. The cross-sections' own had a value for only 11, which missed by 0.02 eV on average, or as much as their size. Of the 16 classical barriers on the curves, 8 were under 0.1 eV, and the rest were 0.12 to 2.3 eV. So a high barrier or a small cross-section here doesn't show that the real capture is slow."}, "known_error": "A random sample, of 69 levels of 25 defects, was repeated in HSE06 in a cell about twice as large, at one k-point. In gaps over 2 eV the levels moved by 0.3% of the gap on average, the relaxation energies by 1.5% of their mean and the barriers by 5% of theirs. In narrower gaps those were 1.3%, 7% and 27%, the last mostly in a few cases. Cross-sections typically moved under twofold, but at worst by over 10⁵ (in Ge). By the later, fuller set of those repeats, about one in nine distances between the minima, and one in seven Huang–Rhys factors, moved by 10% or more. Searching 26 crossings in all coordinates changed their barriers by about 20% of their mean, and lowered 5 by over 0.1 eV. In a small cell, VASP's HSE06 repeated 172 sums of the two relaxation energies to 0.3% of their mean in the wider gaps, and to 0.5% in the narrower. In one more it ended in another electronic state, and was 55% higher. A barrier that rests on an extended curve is rough. Searching 47 defects again, with three times the random moves, found a state that was over 0.1 eV lower at 5 of their 154 stable charges (3%), all in oxides.", "definitions": "Q is the mass-weighted distance along the straight line from the higher charge's minimum (x = 0) to the lower's (x = 1). A charge's relaxation energy is its energy at the other's structure above its own minimum. Its phonon energy is from the cell's curvature along Q about that minimum, and its Huang–Rhys factor counts the phonons in its relaxation. A barrier on the curves is the least classical energy at which the two states meet, with the carrier at its band's edge. Tunnelling or a crossing off the line can make a real activation energy far lower, and a repulsive centre's field adds to it. Marcus's is (released − λ)²/4λ, for the mean relaxation energy λ, where the two are within twofold. A capture is inverted if it releases more than the final charge's relaxation energy. Light's energies are vertical ones, between the level and that band's edge. They're given where they lie in the gap and both charges keep the carrier on the defect, and don't show that it glows. A width is at half height, for a Gaussian. It takes one vibration along the line for all those in the cell, and so is narrower than they would give wherever soft and stiff ones both take part. A cross-section is for direct capture by many phonons alone, into one final structure, and is the coefficient over √(3kT/m), with the density-of-states mass. It leaves out capture through excited or hydrogen-like states, other vibrations, Auger capture and light, so a real one can be far larger. The carrier is taken to be in its band, though many oxides trap holes by themselves. A host's atom between the sites, with an empty site beside it, has sometimes just swung aside by about 1 Å, with its bonds whole. A small v is a vacancy.", "notes_with_values_in_HSE06_unless_they_name_another_method": ["Some of these results are doubtful; see the notes after them."], "band_gap_eV": {"HSE06": 5.59, "DD-r²SCAN": 6.65, "HISS": 6.62, "r²SCAN": 4.91}, "level_above_valence_band_eV": {"HSE06": 0.2, "DD-r²SCAN": 0.54, "HISS": 0.39, "r²SCAN": -0.11}, "distance_between_the_minima_u½Å": {"HSE06": 1.07, "DD-r²SCAN": 0.98, "HISS": 1.0, "r²SCAN": 0.99}, "longest_move_of_an_atom_Å": {"HSE06": 0.12, "DD-r²SCAN": 0.11, "HISS": 0.11, "r²SCAN": 0.11}, "part_of_each_relaxation_energy_from_ions_beyond_the_cell_eV": 0.2, "states": [{"charge": 2, "net_spin_μB": 1, "structure_in_HSE06": "One Pd lies on a 4-fold site of Al, with 4 N at 1.96 to 2.00 Å.", "relaxation_energy_eV": {"HSE06": 0.54, "DD-r²SCAN": 0.57, "HISS": 0.61, "r²SCAN": 0.44}, "phonon_energy_meV": {"HSE06": 51, "DD-r²SCAN": 58, "HISS": 60, "r²SCAN": 46}, "Huang_Rhys_factor": {"HSE06": 8.4, "DD-r²SCAN": 8.1, "HISS": 8.6, "r²SCAN": 7.0}}, {"charge": 1, "net_spin_μB": 2, "structure_in_HSE06": "One Pd lies on a 4-fold site of Al, with 4 N at 2.00 to 2.04 Å.", "relaxation_energy_eV": {"HSE06": 0.61, "DD-r²SCAN": 0.64, "HISS": 0.69, "r²SCAN": 0.51}, "phonon_energy_meV": {"HSE06": 54, "DD-r²SCAN": 61, "HISS": 63, "r²SCAN": 51}, "Huang_Rhys_factor": {"HSE06": 9.2, "DD-r²SCAN": 8.9, "HISS": 9.5, "r²SCAN": 7.8}}], "electron_capture": {"reaction": "Pd_Al(+2) + e⁻ → Pd_Al(+1)", "centre": "attractive", "energy_released_eV": {"HSE06": 5.39, "DD-r²SCAN": 6.11, "HISS": 6.23, "r²SCAN": 5.01}, "barrier_rests_on_an_extended_curve_in": "HSE06, DD-r²SCAN, HISS and r²SCAN", "barrier_on_the_curves_eV": {"HSE06": "over 2.5", "DD-r²SCAN": "over 2.5", "HISS": "over 2.5", "r²SCAN": "over 2.5"}, "Marcus's_barrier_eV": {"HSE06": "over 2.5", "DD-r²SCAN": "over 2.5", "HISS": "over 2.5", "r²SCAN": "over 2.5"}, "emitted_light_eV": {"HSE06": 4.79, "DD-r²SCAN": 5.47, "HISS": 5.54, "r²SCAN": 4.5}, "its_width_at_0_K_eV": {"HSE06": 0.51, "DD-r²SCAN": 0.54, "HISS": 0.56, "r²SCAN": 0.47}, "doubts_on_the_cross_section": "In HSE06 the capture releases over three times its relaxation energy, where one vibration gives far too little, and other routes usually take over. An attractive centre often captures much faster through its hydrogen-like states.", "direct_multiphonon_cross_section_at_300_K_cm²": {"HSE06": "under 1e-24", "DD-r²SCAN": "under 1e-24", "HISS": "under 1e-24", "r²SCAN": "under 1e-24"}, "in_HSE06": {"coupling_eV_per_u½Å": 0.021, "coupling_taken_at": "Pd_Al(+1)", "Sommerfeld_factor_at_300_K": 22.0}}, "hole_capture": {"reaction": "Pd_Al(+1) + h⁺ → Pd_Al(+2)", "centre": "repulsive", "energy_released_eV": {"HSE06": 0.2, "DD-r²SCAN": 0.54, "HISS": 0.39, "r²SCAN": -0.11}, "barrier_on_the_curves_eV": {"HSE06": 0.06, "DD-r²SCAN": 0.0, "HISS": 0.02}, "Marcus's_barrier_eV": {"HSE06": 0.06, "DD-r²SCAN": 0.0, "HISS": 0.03, "r²SCAN": 0.18}, "absorbed_light_that_frees_the_carrier_eV": {"HSE06": 0.81, "DD-r²SCAN": 1.18, "HISS": 1.08, "r²SCAN": 0.4}, "doubts_on_the_cross_section": "The coupling along the line is very weak, as it is where symmetry forbids it, so other vibrations, or a band just past the edge, may carry the capture.", "direct_multiphonon_cross_section_at_300_K_cm²": {"HSE06": 6.1e-21, "DD-r²SCAN": 3.2e-20, "HISS": 1.7e-20, "r²SCAN": 1.8e-23}, "its_range_among_the_hybrids_in_decades": 0.7, "in_HSE06": {"coupling_eV_per_u½Å": 0.0031, "coupling_taken_at": "Pd_Al(+2)", "Sommerfeld_factor_at_300_K": 0.0011, "coefficient_at_300_K_cm³_per_s": 5.7e-14, "cross_section_cm²": {"150 K": 7.2e-22, "450 K": 1.7e-20}, "its_activation_energy_near_300_K_eV": 0.07}}, "agreement_between_methods": {"the_level_lies": {"in the gap's lower half": "HSE06, DD-r²SCAN and HISS", "outside the gap": "r²SCAN"}, "the_lower_barrier_on_the_curves_is": {"the hole's": "HSE06, DD-r²SCAN, HISS and r²SCAN"}, "the_electron's_capture_is": {"inverted": "HSE06, DD-r²SCAN, HISS and r²SCAN"}, "the_hole's_capture_is": {"not inverted": "HSE06, DD-r²SCAN, HISS and r²SCAN"}, "range_of_λ_among_the_hybrids_as_percent_of_its_mean": 13}, "atoms_in_HSE06": {"orbital_that_takes_the_carrier": "By Löwdin's projections at x = 0.5 and one k-point, which can make like atoms differ, it has 32% on Pd1 (mostly d), 29% on N1 (mostly p), 15% on N2 (mostly p) and 7% on N3 (mostly p), and 2% on the half of the atoms that is furthest from the defect.", "bonds_and_near_distances_that_change_most_Å_from_+2_to_+1": ["N1–Pd1 1.960 → 2.043", "N2–Al1 1.955 → 1.879", "N1–Al3 1.954 → 1.879", "N2–Pd1 1.966 → 2.040", "Al4–N1 1.937 → 1.881", "Al2–N3 1.932 → 1.881"], "columns": "atom | place at x = 0, in Å from the defect's middle | move to x = 1, in Å | moments at x = 0 and 1, in μB | Bader charges likewise", "nearest_atoms": ["Pd1 | 0.00 0.00 0.00 | -0.03 -0.03 0.03 | 0.34 0.80 | 0.99 0.88", "N1 | -1.64 -0.98 -0.45 | -0.11 -0.04 -0.01 | 0.05 0.29 | -1.74 -1.97", "N2 | 1.60 -1.04 -0.45 | 0.08 0.02 0.00 | 0.17 0.29 | -1.80 -1.96", "N3 | -0.07 1.94 -0.46 | 0.04 0.02 0.00 | 0.26 0.29 | -1.86 -1.97", "N4 | -0.03 -0.03 2.00 | -0.01 -0.01 0.03 | 0.01 0.00 | -1.79 -1.86", "Al1 | 3.14 -0.01 0.18 | 0.00 0.00 -0.01 | 0.01 0.02 | 2.48 2.48", "Al2 | 1.57 2.72 0.18 | 0.00 -0.01 -0.01 | 0.01 0.02 | 2.48 2.48", "Al3 | -3.19 0.02 0.19 | -0.01 -0.02 -0.01 | 0.01 0.02 | 2.48 2.48", "Al4 | -1.58 -2.81 0.19 | -0.03 0.02 -0.01 | 0.01 0.02 | 2.48 2.48"]}, "curves_in_HSE06": {"columns": "x | Q in u½Å | the cell's energy in eV above its own minimum, of Pd_Al(+2) | of Pd_Al(+1). Brackets mark a point that the curve leaves out, as one charge's electrons are changing their state there or before it, and a dash one that wasn't obtained.", "points": ["-2.62 | -2.80 | 2.609 | –", "-1.95 | -2.08 | 1.408 | –", "-1.29 | -1.38 | 0.608 | (2.024)", "-0.64 | -0.68 | 0.145 | 1.091", "0.00 | 0.00 | 0.000 | 0.406", "0.25 | 0.27 | 0.022 | 0.228", "0.50 | 0.53 | 0.086 | 0.101", "0.75 | 0.80 | 0.191 | 0.025", "1.00 | 1.07 | 0.336 | 0.000", "1.59 | 1.69 | (0.746) | 0.139", "2.22 | 2.37 | – | 0.598", "2.88 | 3.07 | – | 1.398", "3.56 | 3.80 | – | 2.598"]}, "host_crystal": {"primitive_cell_Å": ["3.1071 0.0000 0.0000", "-1.5536 2.6908 0.0000", "0.0000 0.0000 4.9789"], "supercell_matrix": [[-4, 0, 0], [1, -2, 2], [2, 5, 0]], "nearest_image_Å": 12.4, "means_over_directions_in_r²SCAN": {"optical_permittivity": 4.24, "static_permittivity": 8.23, "mean_longitudinal_optical_phonon_meV": 113}, "masses_of_one_band_and_valley_in_HSE06": {"electron": {"density_of_states": 0.3, "harmonic_mean": 0.3}, "hole": {"density_of_states": 1.6, "harmonic_mean": 0.64}}}, "notes_on_the_results": {"notes_with_values_in_HSE06_unless_they_name_another_method": ["In r²SCAN the level lies outside the gap, so one of the two charges would give up its carrier to a band."]}, "run_times": ["HSE06 relaxation and search for lower electronic states in our DFT code, 3 runs (160 atoms): 23 to 40 s each on one H100.", "HSE06 in our DFT code: both charges' relaxations, the points of both curves, and the searches for lower electronic states (160 atoms): 150 s on one H100.", "HSE06 relaxation of the perfect supercell, and band edges in the primitive cell, in our DFT code (160 atoms): 16 s on one H200.", "HSE06 electron–phonon couplings with the band edges in our DFT code (160 atoms): 112 s on one H100.", "DD-r²SCAN in our DFT code: both charges' relaxations, the points of both curves, and the searches for lower electronic states (160 atoms): 216 s on one H100.", "DD-r²SCAN relaxation of the perfect supercell, and band edges in the primitive cell, in our DFT code (160 atoms): 17 s on one H200.", "HISS in our DFT code: both charges' relaxations, the points of both curves, and the searches for lower electronic states (160 atoms): 233 s on one H100.", "HISS relaxation of the perfect supercell, and band edges in the primitive cell, in our DFT code (160 atoms): 34 s on one H200.", "r²SCAN in our DFT code: both charges' relaxations, the points of both curves, and the searches for lower electronic states (160 atoms): 563 s on 32 vCPUs (AMD EPYC 9755).", "r²SCAN relaxation of the perfect supercell, and band edges in the primitive cell, in our DFT code (160 atoms): 12 s on one H200."]}